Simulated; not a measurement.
{"formula": "RbKCd2Br6", "space_group": "C2/c", "property": "electric field gradients and quadrupole couplings", "method": {"name": "r²SCAN+rVV10", "program": "dft", "known_error": "In our tests on 74 crystals, 83 quadrupole couplings of various elements lay typically 10% from the measured ones, and within 25% four times in five, though small ones can be far off."}, "notes": ["The gradients are for atoms at rest. Vzz is the tensor's principal value of largest size. A coupling is the size of eQVzz/h, for the isotope's tabulated quadrupole moment Q (Stone, IAEA, INDC(NDS)-0833, 2021). A site's number counts its element's sites in the structure's order.", "The remaining notes are on the crystal's structure and ground state.", "The gap of a halide in r²SCAN+rVV10 is typically 25 to 35% too narrow, by our tests."], "caution": "Some of these results are doubtful; see the notes after them.", "structure": {"cell": {"a": 14.929, "b": 11.69, "c": 7.716, "beta": 100.29}, "sites": [["Rb", "4e", 0, 0.0291, 0.25], ["K", "4e", 0, 0.6642, 0.25], ["Cd", "8f", 0.2286, 0.3842, 0.1715], ["Br", "8f", 0.1325, 0.1552, 0.5833], ["Br", "8f", 0.1471, 0.1857, 0.0727], ["Br", "8f", 0.1366, 0.4691, 0.448]], "relaxed_in": "r²SCAN+rVV10", "starting_structure": "a calculated one from the Alexandria database"}, "values": {"sites": {"Rb": {"Vzz_1e21_V_per_m2": 2.94, "asymmetry": 0.86, "isotope": "87Rb", "quadrupole_coupling_size_MHz": 9.48, "highest_NQR_line_MHz": 5.29}, "K": {"Vzz_1e21_V_per_m2": 0.79, "asymmetry": 0.07, "isotope": "39K", "quadrupole_coupling_size_MHz": 1.15, "highest_NQR_line_MHz": 0.577}, "Cd": {"Vzz_1e21_V_per_m2": -10.2, "asymmetry": 0.68}, "Br1": {"Vzz_1e21_V_per_m2": 25.2, "asymmetry": 0.07, "Vzz_axis": "towards a neighbouring Cd", "isotope": "79Br", "quadrupole_coupling_size_MHz": 188, "highest_NQR_line_MHz": 94.1}, "Br2": {"Vzz_1e21_V_per_m2": 17.2, "asymmetry": 0.75, "Vzz_axis": "at 13° to its shortest bond (to Cd)", "isotope": "79Br", "quadrupole_coupling_size_MHz": 129, "highest_NQR_line_MHz": 70.0}, "Br3": {"Vzz_1e21_V_per_m2": 23.0, "asymmetry": 0.66, "Vzz_axis": "at 12° to its shortest bond (to Cd)", "isotope": "79Br", "quadrupole_coupling_size_MHz": 172, "highest_NQR_line_MHz": 91.8}}}, "ground_state": {"method": "r²SCAN+rVV10", "program": "dft", "energy_above_hull_meV_per_atom": 88, "magnetic_order": "none"}, "notes_on_the_results": {"notes": ["By Löwdin's projections, Br1's p orbital along the axis of Vzz holds 1.78 electrons, and the two across it 1.95 each on average; Br2's p orbital along the axis of Vzz holds 1.83 electrons, and the two across it 1.93 each on average; Br3's p orbital along the axis of Vzz holds 1.79 electrons, and the two across it 1.93 each on average. These counts move charge from anions to cations, so they compare only between sites with like neighbours, and to about 0.03 electron. In our tests an imbalance of under 0.2 electron followed the gradient poorly.", "Where the asymmetry is near 1, Vzz's sign and axis say little.", "The remaining notes are on the crystal's structure and ground state.", "The crystal's relaxation moved far from the starting structure."]}, "run_times": {"this_property": ["r²SCAN+rVV10 single point with electric field gradients (20 atoms, 60 k-points): 16 s on 16 vCPUs (Intel Xeon).", "r²SCAN+rVV10 single point (20 atoms, 60 k-points): 25 s on 16 vCPUs (Intel Xeon).", "Together these used 11 vCPU-minutes."]}}